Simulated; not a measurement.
{"formula": "Sc3Ni2Zn4", "space_group": "C2/m", "property": "optical response and colour of a metal", "method": {"name": "r²SCAN", "program": "dft", "known_error": "In our tests on 21 metals, its reflectance near 633 nm missed the measured one by 4 percentage points in the median, but by 19 to 28 in copper, TiN and AuAl₂, and in an earlier test by 38 in VN."}, "notes": ["The spectrum is that of independent particles, without local fields or spin–orbit coupling. The free electrons' damping isn't calculated, but taken as 0.1 eV. The transitions between bands are smeared by 0.1 eV, and their lifetimes, which would smooth peaks and dips, are left out.", "A reflectance is a flat surface's at normal incidence, and the colour is that of its mirror reflection in daylight. They and ε are means over polarisations. The film is free-standing and has that mean ε, and the sunlight is AM1.5G. The sphere is far smaller than the wavelength, and a value for a range is a mean over photon energy.", "The lowest plasmon is taken as the first energy at which ε₁ rises through zero with an ε₂ under 2, or under 5 if that zero is sharp. The strongest peak of energy loss can lie far higher. Over 8 eV ε₁ often grazes zero, so the plasmon can be many eV wide, and another zero could have counted. Its energy hasn't been tested against measurement."], "values": {"unscreened_plasma_energy_of_free_electrons_eV": 3.61, "least_unscreened_plasma_energy_over_polarisations_eV": 2.4, "polarisation_of_plasmon_and_onset": "in the direction in which the crystal conducts best", "lowest_plasmon_eV": 13.68, "interband_onset_eV": null, "reflectance_percent": {"450 nm": 51, "550 nm": 54, "633 nm": 59, "650 nm": 61}, "permittivity_at_633_nm": {"ε1": -6.8, "ε2": 16}, "interband_ε2": {"0.5 eV": 92, "0.75 eV": 59, "1 eV": 41, "1.25 eV": 32, "1.5 eV": 24, "2 eV": 16, "3 eV": 12, "5 eV": 7.4}, "plasmonic_quality_−ε1/ε2_at_633_nm": 0.42, "colour_CIELAB": {"L*": 79, "a*": 3, "b*": 4, "C*": 5}, "sunlight_absorbed_by_an_opaque_piece_percent": 37, "daylight_through_a_10_nm_film_percent": 30, "width_of_hyperbolic_range_eV": 0.0, "absorption_of_a_small_sphere_in_water_um2_per_um3": {"400 to 700 nm": 19, "700 to 1350 nm": 4.8}, "mean_interband_ε2_from_800_to_2500_nm": 46}, "structure": {"cell": {"a": 9.879, "b": 4.198, "c": 7.897, "beta": 118.99}, "sites": [["Sc", "2a", 0, 0, 0], ["Sc", "4i", 0.3141, 0, 0.3688], ["Ni", "4i", 0.4168, 0, 0.7504], ["Zn", "4i", 0.018, 0, 0.356], ["Zn", "4i", 0.2891, 0, 0.9519]], "relaxed_in": "r²SCAN", "starting_structure": "a calculated one from the Alexandria database"}, "ground_state": {"method": "r²SCAN", "program": "dft", "energy_above_hull_meV_per_atom": 53, "magnetic_order": "none"}, "notes_on_the_results": {"notes": ["The free electrons' plasma energy is 3.61 eV (4.5 along b, 3.7 nearly perpendicular to the bc plane and 2.4 at 8° from c). The plasmon is given for light polarised in the direction in which the crystal conducts best. With the transitions between bands, the lowest plasmon lies at 13.68 eV, where that polarisation's ε₁ rises through zero and ε₂, with the free electrons' part, is 0.57.", "For light polarised in the direction in which the crystal conducts best, the ε₂ of the transitions between bands is already over 1 at 0.3 eV, the lowest energy that is looked at, so no onset is given. A clear window, in which it stays under 1 just above the plasmon, is looked for only where the plasmon lies under 5 eV.", "At 633 nm, by axis, ε is −12 + 20i at 58° from c, −4.4 + 12i along b and −4.3 + 18i at 29° from a. Depending on the polarisation, the reflectance runs from 54 to 66%, a contrast of 12 points.", "The absorption of a small sphere of it in water has no strong, clear peak between 0.5 and 5 eV, but rises to 67 μm² per μm³ by 5 eV. The sphere's plasmon needs ε₁ near −3.5 and a small ε₂.", "From 0.3 eV, the lowest energy that is looked at, to 1.10 eV, ε₁ is negative for one polarisation and positive for another, and that is the widest of several such stretches. But to count as hyperbolic it has to be larger in size than ε₂ in both, and no such range is 0.05 eV wide. Within that stretch it comes nearest at 0.96 eV, where ε is −27 + 37i along b and 7.0 + 47i at 9° from c."]}, "run_times": {"this_property": ["r²SCAN single point with independent-particle optics (9 atoms, 450 k-points, 129 bands, k·p interpolation between the k-points): 2.5 min on 4 vCPUs (AMD EPYC)."]}}